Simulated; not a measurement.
{"material": "amorphous Al₀.₈Hf₀.₂O₁.₆ on GaN", "family": "amorphous insulators on GaN and silicon carbide", "design": {"channel": "GaN", "host": "Al", "guest": "Hf", "share": 0.2, "nitrogen": 0}, "what": "one periodic stack of amorphous Al₀.₈Hf₀.₂O₁.₆ and GaN(0001), with two interfaces", "formula": "Al36Ga120Hf9H18N120O81", "method": "Quenched from the melt with the learned potential PET-MAD, and partly relaxed in r²SCAN with the channel's inner planes held. The barriers use this stack's line-up, HSE06 edges for the channel, and dielectric-dependent PBE0 edges for the vibrating glass. The channel is two mirrored halves, whose backs are capped with hydrogen and face each other across a gap.", "check_against_measurements": {"summary": "Barriers for holes were compared with 18 photoemission values from three groups, mostly of simple oxides on GaN. A change of insulator within one group's values was 0.63 eV off, against 1.03 eV for predicting no change, but among the metal oxides alone it was hardly better than predicting no change. Barriers for electrons failed the same check (1.6 eV off, no better than no change), and oxynitrides, the interface's own dipole and the other properties are unchecked.", "properties": {"barrier for holes": {"bar": "missed, with an error in a change of 0.63 eV, where 0.5 was allowed and predicting no change gives 1.03", "least_change_taken_as_resolved": "0.65 eV"}}, "failed": {"barrier for electrons": "an error in a change of 1.63 eV, against a bar of 0.50 and 1.60 for predicting no change"}}, "known_limit": "Against 12 measured cases on GaN and SiC, ten of this method's conduction edges were within about 0.8 eV, as often high as low. MgO's was about 3 eV too low, and that of an oxide of Al and Ti 1.5 eV too high. So a change in the barrier for electrons between insulators was no better than predicting none.", "caveats": ["By our own rule, a cell is partly crystallised if its cations' strongest Bragg peak is over half a perfect crystal's. Glassy ones have 0.15 to 0.4 of it, and some lie between.", "The hybrid's gaps of these glasses can miss those of real films by about 2 eV either way. Silica's is 9.9 eV against a measured 8.9 (Afanas'ev and Stesmans, 2000), and MgO's barriers on GaN are 2.3 eV for holes and 0.1 for electrons, against a measured 1.2 and 2.8 (Supardan and colleagues, 2019)."], "against_photoemission": "This very pair wasn't compared. In the check's Al₂O₃ on GaN, the insulator's conduction edge over the channel's valence edge is 0.13 eV above the median of 3 series of measurements (whose values span 0.8 eV), and the barrier for holes is within 0.1 eV of the median of 2 series of measurements (whose values span 0.8 eV). This design may miss by another amount.", "quench_ps": 13.8, "partly_crystallised": false, "strongest_bragg_peak_of_the_cations": 0.217, "barriers_ev": {"electrons": 1.747, "holes": 2.177}, "r2scan_gap_at_one_k_point_ev": 2.314, "largest_force_left_ev_angstrom": 0.115, "structure_from_learned_potential": {"lattice_angstrom": [[9.567, 5.524, 0.0], [-9.567, 5.524, 0.0], [0.0, 0.0, 45.302]], "sites_fractional": [["Ga", 0.0026, 0.5119, 0.6209], ["Ga", 0.1707, 0.8337, 0.6209], ["Ga", 0.002, 0.9977, 0.6207], ["Ga", 0.1564, 0.3273, 0.6205], ["Ga", 0.3337, 0.6698, 0.6195], ["Ga", 0.3302, 0.165, 0.6179], ["Ga", 0.4997, 0.4992, 0.6207], ["Ga", 0.6702, 0.8301, 0.6202], ["Ga", 0.5069, 0.0012, 0.6174], ["Ga", 0.6582, 0.3309, 0.617], ["Ga", 0.8458, 0.6593, 0.6177], ["Ga", 0.8327, 0.1714, 0.6199], ["N", 0.171, 0.6713, 0.6049], ["N", 0.3376, 0.0013, 0.6053], ["N", 0.1625, 0.1646, 0.6049], ["N", 0.3294, 0.498, 0.6076], ["N", 0.5045, 0.8305, 0.6049], ["N", 0.4924, 0.3336, 0.604], ["N", 0.6732, 0.6632, 0.6068], ["N", 0.835, 0.0014, 0.6074], ["N", 0.6675, 0.168, 0.6042], ["N", 0.827, 0.4879, 0.6027], ["N", 0.0054, 0.836, 0.6053], ["N", 0.9974, 0.3371, 0.6056], ["Ga", 0.1668, 0.6672, 0.5622], ["Ga", 0.3335, 0.9999, 0.5622], ["Ga", 0.1658, 0.1665, 0.5621], ["Ga", 0.3324, 0.4993, 0.5631], ["Ga", 0.5005, 0.8325, 0.562], ["Ga", 0.499, 0.3337, 0.5615], ["Ga", 0.6676, 0.6657, 0.5628], ["Ga", 0.8339, 0.0005, 0.563], ["Ga", 0.6674, 0.1673, 0.5616], ["Ga", 0.833, 0.4982, 0.561], ["Ga", 0.0014, 0.8344, 0.5622], ["Ga", 0.9996, 0.3343, 0.5627], ["N", 0.0, 0.5, 0.5479], ["N", 0.1667, 0.8333, 0.5479], ["N", 0.0, 0.0, 0.5479], ["N", 0.1667, 0.3333, 0.5479], ["N", 0.3333, 0.6667, 0.5479], ["N", 0.3333, 0.1667, 0.5479], ["N", 0.5, 0.5, 0.5479], ["N", 0.6667, 0.8333, 0.5479], ["N", 0.5, 0.0, 0.5479], ["N", 0.6667, 0.3333, 0.5479], ["N", 0.8333, 0.6667, 0.5479], ["N", 0.8333, 0.1667, 0.5479], ["Ga", 0.0, 0.5, 0.5047], ["Ga", 0.1667, 0.8333, 0.5047], ["Ga", 0.0, 0.0, 0.5047], ["Ga", 0.1667, 0.3333, 0.5047], ["Ga", 0.3333, 0.6667, 0.5047], ["Ga", 0.3333, 0.1667, 0.5047], ["Ga", 0.5, 0.5, 0.5047], ["Ga", 0.6667, 0.8333, 0.5047], ["Ga", 0.5, 0.0, 0.5047], ["Ga", 0.6667, 0.3333, 0.5047], ["Ga", 0.8333, 0.6667, 0.5047], ["Ga", 0.8333, 0.1667, 0.5047], ["N", 0.1667, 0.6667, 0.4906], ["N", 0.3333, 1.0, 0.4906], ["N", 0.1667, 0.1667, 0.4906], ["N", 0.3333, 0.5, 0.4906], ["N", 0.5, 0.8333, 0.4906], ["N", 0.5, 0.3333, 0.4906], ["N", 0.6667, 0.6667, 0.4906], ["N", 0.8333, 1.0, 0.4906], ["N", 0.6667, 0.1667, 0.4906], ["N", 0.8333, 0.5, 0.4906], ["N", 0.0, 0.8333, 0.4906], ["N", 1.0, 0.3333, 0.4906], ["Ga", 0.1667, 0.6667, 0.4474], ["Ga", 0.3333, 1.0, 0.4474], ["Ga", 0.1667, 0.1667, 0.4474], ["Ga", 0.3333, 0.5, 0.4474], ["Ga", 0.5, 0.8333, 0.4474], ["Ga", 0.5, 0.3333, 0.4474], ["Ga", 0.6667, 0.6667, 0.4474], ["Ga", 0.8333, 1.0, 0.4474], ["Ga", 0.6667, 0.1667, 0.4474], ["Ga", 0.8333, 0.5, 0.4474], ["Ga", 0.0, 0.8333, 0.4474], ["Ga", 1.0, 0.3333, 0.4474], ["N", 0.0, 0.5, 0.4332], ["N", 0.1667, 0.8333, 0.4332], ["N", 0.0, 0.0, 0.4332], ["N", 0.1667, 0.3333, 0.4332], ["N", 0.3333, 0.6667, 0.4332], ["N", 0.3333, 0.1667, 0.4332], ["N", 0.5, 0.5, 0.4332], ["N", 0.6667, 0.8333, 0.4332], ["N", 0.5, 0.0, 0.4332], ["N", 0.6667, 0.3333, 0.4332], ["N", 0.8333, 0.6667, 0.4332], ["N", 0.8333, 0.1667, 0.4332], ["Ga", 0.0, 0.5, 0.39], ["Ga", 0.1667, 0.8333, 0.39], ["Ga", 0.0, 0.0, 0.39], ["Ga", 0.1667, 0.3333, 0.39], ["Ga", 0.3333, 0.6667, 0.39], ["Ga", 0.3333, 0.1667, 0.39], ["Ga", 0.5, 0.5, 0.39], ["Ga", 0.6667, 0.8333, 0.39], ["Ga", 0.5, 0.0, 0.39], ["Ga", 0.6667, 0.3333, 0.39], ["Ga", 0.8333, 0.6667, 0.39], ["Ga", 0.8333, 0.1667, 0.39], ["N", 0.1667, 0.6667, 0.3759], ["N", 0.3333, 1.0, 0.3759], ["N", 0.1667, 0.1667, 0.3759], ["N", 0.3333, 0.5, 0.3759], ["N", 0.5, 0.8333, 0.3759], ["N", 0.5, 0.3333, 0.3759], ["N", 0.6667, 0.6667, 0.3759], ["N", 0.8333, 1.0, 0.3759], ["N", 0.6667, 0.1667, 0.3759], ["N", 0.8333, 0.5, 0.3759], ["N", 0.0, 0.8333, 0.3759], ["N", 1.0, 0.3333, 0.3759], ["H", 0.3333, 1.0, 0.3534], ["H", 0.1667, 0.1667, 0.3534], ["H", 0.3333, 0.5, 0.3534], ["H", 0.5, 0.8333, 0.3534], ["H", 0.6667, 0.6667, 0.3534], ["H", 0.6667, 0.1667, 0.3534], ["H", 0.8333, 0.5, 0.3534], ["H", 0.0, 0.8333, 0.3534], ["H", 1.0, 0.3333, 0.3534], ["Ga", 0.9992, 0.5079, 0.9993], ["Ga", 0.1675, 0.8395, 0.9969], ["Ga", 0.0009, 0.005, 0.9979], ["Ga", 0.1697, 0.3384, 0.9999], ["Ga", 0.3351, 0.6711, 0.0023], ["Ga", 0.3363, 0.171, 0.0011], ["Ga", 0.5041, 0.4965, 0.0037], ["Ga", 0.6634, 0.8308, 0.0001], ["Ga", 0.5052, 0.0009, 0.9993], ["Ga", 0.6657, 0.3312, 0.9992], ["Ga", 0.8374, 0.6685, 0.0022], ["Ga", 0.836, 0.1702, 0.0025], ["N", 0.1674, 0.6736, 0.0138], ["N", 0.335, 0.0007, 0.0124], ["N", 0.1644, 0.1696, 0.014], ["N", 0.3367, 0.5025, 0.0145], ["N", 0.5014, 0.8338, 0.0151], ["N", 0.5026, 0.3308, 0.0163], ["N", 0.6699, 0.6682, 0.0151], ["N", 0.8326, 0.9981, 0.0132], ["N", 0.6686, 0.1671, 0.0156], ["N", 0.8329, 0.4996, 0.0144], ["N", 0.003, 0.84, 0.0134], ["N", 0.005, 0.342, 0.0136], ["Ga", 0.1663, 0.6681, 0.057], ["Ga", 0.3335, 0.9994, 0.0563], ["Ga", 0.1659, 0.1668, 0.057], ["Ga", 0.3334, 0.5, 0.0577], ["Ga", 0.5007, 0.8341, 0.0577], ["Ga", 0.5008, 0.3322, 0.0583], ["Ga", 0.6675, 0.6673, 0.0579], ["Ga", 0.8336, 0.9992, 0.0569], ["Ga", 0.6663, 0.1667, 0.0576], ["Ga", 0.8329, 0.4989, 0.0573], ["Ga", 0.0014, 0.8351, 0.0568], ["Ga", 0.0012, 0.3352, 0.0571], ["N", 0.0, 0.5, 0.0715], ["N", 0.1667, 0.8333, 0.0715], ["N", 0.0, 0.0, 0.0715], ["N", 0.1667, 0.3333, 0.0715], ["N", 0.3333, 0.6667, 0.0715], ["N", 0.3333, 0.1667, 0.0715], ["N", 0.5, 0.5, 0.0715], ["N", 0.6667, 0.8333, 0.0715], ["N", 0.5, 0.0, 0.0715], ["N", 0.6667, 0.3333, 0.0715], ["N", 0.8333, 0.6667, 0.0715], ["N", 0.8333, 0.1667, 0.0715], ["Ga", 0.0, 0.5, 0.1147], ["Ga", 0.1667, 0.8333, 0.1147], ["Ga", 0.0, 0.0, 0.1147], ["Ga", 0.1667, 0.3333, 0.1147], ["Ga", 0.3333, 0.6667, 0.1147], ["Ga", 0.3333, 0.1667, 0.1147], ["Ga", 0.5, 0.5, 0.1147], ["Ga", 0.6667, 0.8333, 0.1147], ["Ga", 0.5, 0.0, 0.1147], ["Ga", 0.6667, 0.3333, 0.1147], ["Ga", 0.8333, 0.6667, 0.1147], ["Ga", 0.8333, 0.1667, 0.1147], ["N", 0.1667, 0.6667, 0.1288], ["N", 0.3333, 1.0, 0.1288], ["N", 0.1667, 0.1667, 0.1288], ["N", 0.3333, 0.5, 0.1288], ["N", 0.5, 0.8333, 0.1288], ["N", 0.5, 0.3333, 0.1288], ["N", 0.6667, 0.6667, 0.1288], ["N", 0.8333, 1.0, 0.1288], ["N", 0.6667, 0.1667, 0.1288], ["N", 0.8333, 0.5, 0.1288], ["N", 0.0, 0.8333, 0.1288], ["N", 1.0, 0.3333, 0.1288], ["Ga", 0.1667, 0.6667, 0.172], ["Ga", 0.3333, 1.0, 0.172], ["Ga", 0.1667, 0.1667, 0.172], ["Ga", 0.3333, 0.5, 0.172], ["Ga", 0.5, 0.8333, 0.172], ["Ga", 0.5, 0.3333, 0.172], ["Ga", 0.6667, 0.6667, 0.172], ["Ga", 0.8333, 1.0, 0.172], ["Ga", 0.6667, 0.1667, 0.172], ["Ga", 0.8333, 0.5, 0.172], ["Ga", 0.0, 0.8333, 0.172], ["Ga", 1.0, 0.3333, 0.172], ["N", 0.0, 0.5, 0.1861], ["N", 0.1667, 0.8333, 0.1861], ["N", 0.0, 0.0, 0.1861], ["N", 0.1667, 0.3333, 0.1861], ["N", 0.3333, 0.6667, 0.1861], ["N", 0.3333, 0.1667, 0.1861], ["N", 0.5, 0.5, 0.1861], ["N", 0.6667, 0.8333, 0.1861], ["N", 0.5, 0.0, 0.1861], ["N", 0.6667, 0.3333, 0.1861], ["N", 0.8333, 0.6667, 0.1861], ["N", 0.8333, 0.1667, 0.1861], ["Ga", 0.0, 0.5, 0.2293], ["Ga", 0.1667, 0.8333, 0.2293], ["Ga", 0.0, 0.0, 0.2293], ["Ga", 0.1667, 0.3333, 0.2293], ["Ga", 0.3333, 0.6667, 0.2293], ["Ga", 0.3333, 0.1667, 0.2293], ["Ga", 0.5, 0.5, 0.2293], ["Ga", 0.6667, 0.8333, 0.2293], ["Ga", 0.5, 0.0, 0.2293], ["Ga", 0.6667, 0.3333, 0.2293], ["Ga", 0.8333, 0.6667, 0.2293], ["Ga", 0.8333, 0.1667, 0.2293], ["N", 0.1667, 0.6667, 0.2435], ["N", 0.3333, 1.0, 0.2435], ["N", 0.1667, 0.1667, 0.2435], ["N", 0.3333, 0.5, 0.2435], ["N", 0.5, 0.8333, 0.2435], ["N", 0.5, 0.3333, 0.2435], ["N", 0.6667, 0.6667, 0.2435], ["N", 0.8333, 1.0, 0.2435], ["N", 0.6667, 0.1667, 0.2435], ["N", 0.8333, 0.5, 0.2435], ["N", 0.0, 0.8333, 0.2435], ["N", 1.0, 0.3333, 0.2435], ["H", 0.3333, 1.0, 0.266], ["H", 0.1667, 0.1667, 0.266], ["H", 0.3333, 0.5, 0.266], ["H", 0.5, 0.8333, 0.266], ["H", 0.6667, 0.6667, 0.266], ["H", 0.6667, 0.1667, 0.266], ["H", 0.8333, 0.5, 0.266], ["H", 0.0, 0.8333, 0.266], ["H", 1.0, 0.3333, 0.266], ["O", 0.1358, 0.6764, 0.7046], ["O", 0.0903, 0.7436, 0.7953], ["O", 0.2878, 0.285, 0.7021], ["O", 0.5449, 0.9953, 0.9606], ["O", 0.8984, 0.5496, 0.7475], ["Al", 0.964, 0.5977, 0.6844], ["O", 0.5422, 0.0003, 0.6575], ["O", 0.8022, 0.5832, 0.8033], ["O", 0.3114, 0.7028, 0.7554], ["O", 0.6919, 0.0274, 0.8004], ["O", 0.1286, 0.8617, 0.7441], ["Al", 0.669, 0.5882, 0.8236], ["O", 0.612, 0.3304, 0.6562], ["O", 0.5967, 0.9732, 0.8605], ["Al", 0.6534, 0.9761, 0.8968], ["O", 0.5404, 0.2992, 0.7081], ["Al", 0.5058, 0.1307, 0.7276], ["Al", 0.2874, 0.4494, 0.8431], ["Al", 0.6763, 0.1607, 0.9482], ["O", 0.9824, 0.8263, 0.9122], ["Al", 0.4488, 0.3282, 0.6785], ["O", 0.7023, 0.6415, 0.9107], ["O", 0.831, 0.66, 0.961], ["O", 0.2246, 0.7304, 0.8623], ["O", 0.4923, 0.8271, 0.9055], ["O", 0.9367, 0.7727, 0.8469], ["O", 0.643, 0.6888, 0.7087], ["O", 0.5271, 0.4794, 0.9635], ["Al", 0.4776, 0.7348, 0.9382], ["Hf", 0.9716, 0.3661, 0.8105], ["O", 0.9347, 0.5943, 0.9004], ["O", 0.7898, 0.9451, 0.9038], ["Hf", 0.0689, 0.5556, 0.8767], ["Al", 0.1063, 0.9739, 0.9327], ["O", 0.0675, 0.0193, 0.7157], ["O", 0.5173, 0.0043, 0.7552], ["Al", 0.9801, 0.6857, 0.938], ["O", 0.0225, 0.2327, 0.8966], ["O", 0.1089, 0.5115, 0.7823], ["Al", 0.5133, 0.6688, 0.6818], ["O", 0.6639, 0.3009, 0.9602], ["O", 0.8655, 0.4177, 0.6913], ["O", 0.3094, 0.2158, 0.7971], ["Al", 0.9102, 0.8929, 0.8243], ["Hf", 0.7289, 0.4432, 0.7694], ["O", 0.8419, 0.1786, 0.962], ["O", 0.9542, 0.5149, 0.8374], ["O", 0.4283, 0.3656, 0.8958], ["O", 0.8411, 0.8207, 0.7443], ["Hf", 0.4167, 0.7707, 0.8608], ["Al", 0.683, 0.0385, 0.6848], ["Al", 0.6673, 0.6373, 0.9477], ["Al", 0.4764, 0.8382, 0.7423], ["Al", 0.1708, 0.5299, 0.9458], ["O", 0.37, 0.1398, 0.8541], ["Al", 0.8518, 0.6978, 0.8861], ["O", 0.3566, 0.7049, 0.6613], ["O", 0.5783, 0.7798, 0.763], ["O", 0.82, 0.1897, 0.6613], ["Al", 0.0205, 0.2186, 0.8584], ["O", 0.3272, 0.6737, 0.9608], ["O", 0.3555, 0.5026, 0.807], ["Al", 0.9667, 0.6642, 0.8218], ["O", 0.9411, 0.7401, 0.6959], ["O", 0.8588, 0.2164, 0.8446], ["O", 0.0216, 0.9828, 0.6627], ["Al", 0.6865, 0.3059, 0.6879], ["O", 0.323, 0.1999, 0.9624], ["O", 0.2208, 0.2702, 0.8519], ["O", 0.0806, 0.4954, 0.6587], ["Al", 0.3937, 0.8844, 0.6781], ["Al", 0.212, 0.5788, 0.6871], ["Al", 0.3009, 0.2055, 0.8784], ["O", 0.0065, 0.0283, 0.9559], ["O", 0.2085, 0.125, 0.9107], ["Al", 0.6273, 0.136, 0.7811], ["O", 0.6779, 0.5904, 0.8614], ["Hf", 0.1032, 0.6731, 0.757], ["O", 0.0233, 0.9777, 0.7914], ["O", 0.19, 0.3813, 0.9579], ["O", 0.5378, 0.409, 0.814], ["Al", 0.2584, 0.4058, 0.7194], ["O", 0.3602, 0.9909, 0.707], ["O", 0.6701, 0.8079, 0.6612], ["O", 0.1168, 0.4236, 0.8495], ["O", 0.1737, 0.5374, 0.9085], ["O", 0.1296, 0.8469, 0.9559], ["O", 0.067, 0.2596, 0.8027], ["Hf", 0.8368, 0.8607, 0.6956], ["O", 0.0932, 0.2621, 0.6599], ["Al", 0.4485, 0.22, 0.822], ["O", 0.4564, 0.7775, 0.8188], ["Al", 0.2824, 0.5535, 0.777], ["O", 0.7971, 0.306, 0.7858], ["Al", 0.6618, 0.6935, 0.7467], ["O", 0.655, 0.1542, 0.707], ["O", 0.4218, 0.5863, 0.8643], ["Al", 0.9804, 0.329, 0.6779], ["Hf", 0.1465, 0.8937, 0.6989], ["O", 0.4532, 0.5759, 0.9226], ["O", 0.6314, 0.7736, 0.96], ["O", 0.5696, 0.1579, 0.8176], ["O", 0.488, 0.4999, 0.6625], ["Al", 0.5397, 0.5535, 0.8893], ["Al", 0.4146, 0.4027, 0.7843], ["O", 0.1021, 0.4024, 0.7086], ["Al", 0.1514, 0.1571, 0.6781], ["O", 0.307, 0.4278, 0.7564], ["Al", 0.1306, 0.1479, 0.8109], ["O", 0.8096, 0.0154, 0.7032], ["O", 0.3576, 0.5731, 0.7041], ["Hf", 0.9099, 0.1083, 0.9273], ["O", 0.5675, 0.2429, 0.7612], ["O", 0.233, 0.8653, 0.6605], ["O", 0.7259, 0.1388, 0.9129], ["O", 0.7244, 0.7798, 0.8147], ["O", 0.03, 0.5551, 0.9583], ["O", 0.591, 0.5259, 0.7639], ["Al", 0.0176, 0.9297, 0.7532], ["O", 0.9528, 0.6322, 0.6471], ["Al", 0.6834, 0.1045, 0.8348], ["Al", 0.6135, 0.8436, 0.8], ["Hf", 0.35, 0.3544, 0.9378], ["O", 0.9943, 0.0559, 0.8415], ["O", 0.31, 0.1786, 0.6585], ["O", 0.5096, 0.8571, 0.7038]]}, "structure_after_r2scan": {"lattice_angstrom": [[9.567, 5.524, 0.0], [-9.567, 5.524, 0.0], [0.0, 0.0, 45.302]], "sites_fractional": [["Ga", 0.0027, 0.5119, 0.6208], ["Ga", 0.1703, 0.8338, 0.6208], ["Ga", 0.0012, 0.9974, 0.6204], ["Ga", 0.1558, 0.3267, 0.6204], ["Ga", 0.3335, 0.6694, 0.6194], ["Ga", 0.3295, 0.1646, 0.6181], ["Ga", 0.4993, 0.4987, 0.6206], ["Ga", 0.6695, 0.8292, 0.62], ["Ga", 0.5068, 0.0011, 0.6173], ["Ga", 0.658, 0.331, 0.6171], ["Ga", 0.8456, 0.6589, 0.6177], ["Ga", 0.8324, 0.1715, 0.6197], ["N", 0.1708, 0.6712, 0.6049], ["N", 0.3376, 0.0016, 0.6053], ["N", 0.1622, 0.1644, 0.6049], ["N", 0.3291, 0.4977, 0.6075], ["N", 0.5041, 0.8304, 0.6048], ["N", 0.4918, 0.333, 0.604], ["N", 0.6728, 0.6624, 0.6067], ["N", 0.8342, 0.0011, 0.6073], ["N", 0.6672, 0.1681, 0.6042], ["N", 0.8271, 0.4877, 0.6026], ["N", 0.005, 0.8357, 0.6052], ["N", 0.9975, 0.3368, 0.6054], ["Ga", 0.1668, 0.6672, 0.5622], ["Ga", 0.3336, 0.0001, 0.5622], ["Ga", 0.1658, 0.1666, 0.5622], ["Ga", 0.3322, 0.4992, 0.5631], ["Ga", 0.5005, 0.8326, 0.562], ["Ga", 0.4988, 0.3336, 0.5616], ["Ga", 0.6676, 0.6656, 0.5627], ["Ga", 0.8338, 0.0005, 0.563], ["Ga", 0.6674, 0.1674, 0.5616], ["Ga", 0.833, 0.498, 0.561], ["Ga", 0.0014, 0.8343, 0.5622], ["Ga", 0.9996, 0.3343, 0.5627], ["N", 0.0, 0.5, 0.5479], ["N", 0.1667, 0.8333, 0.5479], ["N", 0.0, 0.0, 0.5479], ["N", 0.1667, 0.3333, 0.5479], ["N", 0.3333, 0.6667, 0.5479], ["N", 0.3333, 0.1667, 0.5479], ["N", 0.5, 0.5, 0.5479], ["N", 0.6667, 0.8333, 0.5479], ["N", 0.5, 0.0, 0.5479], ["N", 0.6667, 0.3333, 0.5479], ["N", 0.8333, 0.6667, 0.5479], ["N", 0.8333, 0.1667, 0.5479], ["Ga", 0.0, 0.5, 0.5047], ["Ga", 0.1667, 0.8333, 0.5047], ["Ga", 0.0, 0.0, 0.5047], ["Ga", 0.1667, 0.3333, 0.5047], ["Ga", 0.3333, 0.6667, 0.5047], ["Ga", 0.3333, 0.1667, 0.5047], ["Ga", 0.5, 0.5, 0.5047], ["Ga", 0.6667, 0.8333, 0.5047], ["Ga", 0.5, 0.0, 0.5047], ["Ga", 0.6667, 0.3333, 0.5047], ["Ga", 0.8333, 0.6667, 0.5047], ["Ga", 0.8333, 0.1667, 0.5047], ["N", 0.1667, 0.6667, 0.4906], ["N", 0.3333, 1.0, 0.4906], ["N", 0.1667, 0.1667, 0.4906], ["N", 0.3333, 0.5, 0.4906], ["N", 0.5, 0.8333, 0.4906], ["N", 0.5, 0.3333, 0.4906], ["N", 0.6667, 0.6667, 0.4906], ["N", 0.8333, 1.0, 0.4906], ["N", 0.6667, 0.1667, 0.4906], ["N", 0.8333, 0.5, 0.4906], ["N", 0.0, 0.8333, 0.4906], ["N", 1.0, 0.3333, 0.4906], ["Ga", 0.1667, 0.6667, 0.4474], ["Ga", 0.3333, 1.0, 0.4474], ["Ga", 0.1667, 0.1667, 0.4474], ["Ga", 0.3333, 0.5, 0.4474], ["Ga", 0.5, 0.8333, 0.4474], ["Ga", 0.5, 0.3333, 0.4474], ["Ga", 0.6667, 0.6667, 0.4474], ["Ga", 0.8333, 1.0, 0.4474], ["Ga", 0.6667, 0.1667, 0.4474], ["Ga", 0.8333, 0.5, 0.4474], ["Ga", 0.0, 0.8333, 0.4474], ["Ga", 1.0, 0.3333, 0.4474], ["N", 0.0, 0.5, 0.4332], ["N", 0.1667, 0.8333, 0.4332], ["N", 0.0, 0.0, 0.4332], ["N", 0.1667, 0.3333, 0.4332], ["N", 0.3333, 0.6667, 0.4332], ["N", 0.3333, 0.1667, 0.4332], ["N", 0.5, 0.5, 0.4332], ["N", 0.6667, 0.8333, 0.4332], ["N", 0.5, 0.0, 0.4332], ["N", 0.6667, 0.3333, 0.4332], ["N", 0.8333, 0.6667, 0.4332], ["N", 0.8333, 0.1667, 0.4332], ["Ga", 0.0, 0.5, 0.39], ["Ga", 0.1667, 0.8333, 0.39], ["Ga", 0.0, 0.0, 0.39], ["Ga", 0.1667, 0.3333, 0.39], ["Ga", 0.3333, 0.6667, 0.39], ["Ga", 0.3333, 0.1667, 0.39], ["Ga", 0.5, 0.5, 0.39], ["Ga", 0.6667, 0.8333, 0.39], ["Ga", 0.5, 0.0, 0.39], ["Ga", 0.6667, 0.3333, 0.39], ["Ga", 0.8333, 0.6667, 0.39], ["Ga", 0.8333, 0.1667, 0.39], ["N", 0.1667, 0.6667, 0.3759], ["N", 0.3333, 1.0, 0.3759], ["N", 0.1667, 0.1667, 0.3759], ["N", 0.3333, 0.5, 0.3759], ["N", 0.5, 0.8333, 0.3759], ["N", 0.5, 0.3333, 0.3759], ["N", 0.6667, 0.6667, 0.3759], ["N", 0.8333, 1.0, 0.3759], ["N", 0.6667, 0.1667, 0.3759], ["N", 0.8333, 0.5, 0.3759], ["N", 0.0, 0.8333, 0.3759], ["N", 1.0, 0.3333, 0.3759], ["H", 0.3333, 1.0, 0.3534], ["H", 0.1667, 0.1667, 0.3534], ["H", 0.3333, 0.5, 0.3534], ["H", 0.5, 0.8333, 0.3534], ["H", 0.6667, 0.6667, 0.3534], ["H", 0.6667, 0.1667, 0.3534], ["H", 0.8333, 0.5, 0.3534], ["H", 0.0, 0.8333, 0.3534], ["H", 1.0, 0.3333, 0.3534], ["Ga", 0.9984, 0.5072, 0.9992], ["Ga", 0.1664, 0.8389, 0.9968], ["Ga", 0.0001, 0.0045, 0.9978], ["Ga", 0.1688, 0.3376, 0.9998], ["Ga", 0.3341, 0.6707, 0.002], ["Ga", 0.3354, 0.1704, 0.0009], ["Ga", 0.5028, 0.4957, 0.0035], ["Ga", 0.662, 0.8295, 0.9999], ["Ga", 0.5042, 0.0011, 0.9991], ["Ga", 0.6655, 0.3314, 0.999], ["Ga", 0.8367, 0.6681, 0.0021], ["Ga", 0.8352, 0.1697, 0.0023], ["N", 0.1668, 0.6733, 0.0136], ["N", 0.334, 0.0003, 0.0124], ["N", 0.1637, 0.1692, 0.0139], ["N", 0.336, 0.5023, 0.0144], ["N", 0.5007, 0.8336, 0.0148], ["N", 0.5021, 0.3304, 0.0161], ["N", 0.669, 0.6674, 0.015], ["N", 0.8317, 0.9974, 0.013], ["N", 0.6683, 0.1671, 0.0155], ["N", 0.8327, 0.4997, 0.0144], ["N", 0.0025, 0.8397, 0.0134], ["N", 0.0043, 0.3415, 0.0134], ["Ga", 0.1662, 0.6682, 0.0569], ["Ga", 0.3334, 0.9994, 0.0563], ["Ga", 0.1658, 0.1668, 0.057], ["Ga", 0.3334, 0.5001, 0.0576], ["Ga", 0.5006, 0.8341, 0.0575], ["Ga", 0.5008, 0.3322, 0.0581], ["Ga", 0.6674, 0.6673, 0.0578], ["Ga", 0.8334, 0.9991, 0.0568], ["Ga", 0.6662, 0.1668, 0.0575], ["Ga", 0.8328, 0.4989, 0.0573], ["Ga", 0.0013, 0.8351, 0.0568], ["Ga", 0.001, 0.3352, 0.0571], ["N", 0.0, 0.5, 0.0715], ["N", 0.1667, 0.8333, 0.0715], ["N", 0.0, 0.0, 0.0715], ["N", 0.1667, 0.3333, 0.0715], ["N", 0.3333, 0.6667, 0.0715], ["N", 0.3333, 0.1667, 0.0715], ["N", 0.5, 0.5, 0.0715], ["N", 0.6667, 0.8333, 0.0715], ["N", 0.5, 0.0, 0.0715], ["N", 0.6667, 0.3333, 0.0715], ["N", 0.8333, 0.6667, 0.0715], ["N", 0.8333, 0.1667, 0.0715], ["Ga", 0.0, 0.5, 0.1147], ["Ga", 0.1667, 0.8333, 0.1147], ["Ga", 0.0, 0.0, 0.1147], ["Ga", 0.1667, 0.3333, 0.1147], ["Ga", 0.3333, 0.6667, 0.1147], ["Ga", 0.3333, 0.1667, 0.1147], ["Ga", 0.5, 0.5, 0.1147], ["Ga", 0.6667, 0.8333, 0.1147], ["Ga", 0.5, 0.0, 0.1147], ["Ga", 0.6667, 0.3333, 0.1147], ["Ga", 0.8333, 0.6667, 0.1147], ["Ga", 0.8333, 0.1667, 0.1147], ["N", 0.1667, 0.6667, 0.1288], ["N", 0.3333, 1.0, 0.1288], ["N", 0.1667, 0.1667, 0.1288], ["N", 0.3333, 0.5, 0.1288], ["N", 0.5, 0.8333, 0.1288], ["N", 0.5, 0.3333, 0.1288], ["N", 0.6667, 0.6667, 0.1288], ["N", 0.8333, 1.0, 0.1288], ["N", 0.6667, 0.1667, 0.1288], ["N", 0.8333, 0.5, 0.1288], ["N", 0.0, 0.8333, 0.1288], ["N", 1.0, 0.3333, 0.1288], ["Ga", 0.1667, 0.6667, 0.172], ["Ga", 0.3333, 1.0, 0.172], ["Ga", 0.1667, 0.1667, 0.172], ["Ga", 0.3333, 0.5, 0.172], ["Ga", 0.5, 0.8333, 0.172], ["Ga", 0.5, 0.3333, 0.172], ["Ga", 0.6667, 0.6667, 0.172], ["Ga", 0.8333, 1.0, 0.172], ["Ga", 0.6667, 0.1667, 0.172], ["Ga", 0.8333, 0.5, 0.172], ["Ga", 0.0, 0.8333, 0.172], ["Ga", 1.0, 0.3333, 0.172], ["N", 0.0, 0.5, 0.1861], ["N", 0.1667, 0.8333, 0.1861], ["N", 0.0, 0.0, 0.1861], ["N", 0.1667, 0.3333, 0.1861], ["N", 0.3333, 0.6667, 0.1861], ["N", 0.3333, 0.1667, 0.1861], ["N", 0.5, 0.5, 0.1861], ["N", 0.6667, 0.8333, 0.1861], ["N", 0.5, 0.0, 0.1861], ["N", 0.6667, 0.3333, 0.1861], ["N", 0.8333, 0.6667, 0.1861], ["N", 0.8333, 0.1667, 0.1861], ["Ga", 0.0, 0.5, 0.2293], ["Ga", 0.1667, 0.8333, 0.2293], ["Ga", 0.0, 0.0, 0.2293], ["Ga", 0.1667, 0.3333, 0.2293], ["Ga", 0.3333, 0.6667, 0.2293], ["Ga", 0.3333, 0.1667, 0.2293], ["Ga", 0.5, 0.5, 0.2293], ["Ga", 0.6667, 0.8333, 0.2293], ["Ga", 0.5, 0.0, 0.2293], ["Ga", 0.6667, 0.3333, 0.2293], ["Ga", 0.8333, 0.6667, 0.2293], ["Ga", 0.8333, 0.1667, 0.2293], ["N", 0.1667, 0.6667, 0.2435], ["N", 0.3333, 1.0, 0.2435], ["N", 0.1667, 0.1667, 0.2435], ["N", 0.3333, 0.5, 0.2435], ["N", 0.5, 0.8333, 0.2435], ["N", 0.5, 0.3333, 0.2435], ["N", 0.6667, 0.6667, 0.2435], ["N", 0.8333, 1.0, 0.2435], ["N", 0.6667, 0.1667, 0.2435], ["N", 0.8333, 0.5, 0.2435], ["N", 0.0, 0.8333, 0.2435], ["N", 1.0, 0.3333, 0.2435], ["H", 0.3333, 1.0, 0.266], ["H", 0.1667, 0.1667, 0.266], ["H", 0.3333, 0.5, 0.266], ["H", 0.5, 0.8333, 0.266], ["H", 0.6667, 0.6667, 0.266], ["H", 0.6667, 0.1667, 0.266], ["H", 0.8333, 0.5, 0.266], ["H", 0.0, 0.8333, 0.266], ["H", 1.0, 0.3333, 0.266], ["O", 0.1364, 0.6774, 0.7042], ["O", 0.0875, 0.7435, 0.7953], ["O", 0.2868, 0.2869, 0.7021], ["O", 0.5425, 0.9997, 0.9603], ["O", 0.9, 0.5523, 0.7474], ["Al", 0.9637, 0.5997, 0.6846], ["O", 0.5436, 0.9999, 0.6574], ["O", 0.8009, 0.5803, 0.8036], ["O", 0.3133, 0.706, 0.7557], ["O", 0.6903, 0.0281, 0.8007], ["O", 0.1282, 0.863, 0.7436], ["Al", 0.6681, 0.5878, 0.8234], ["O", 0.6117, 0.3318, 0.6562], ["O", 0.5938, 0.9723, 0.8605], ["Al", 0.6482, 0.9742, 0.897], ["O", 0.5387, 0.2998, 0.7081], ["Al", 0.5059, 0.1321, 0.7278], ["Al", 0.2864, 0.4473, 0.8431], ["Al", 0.6767, 0.1635, 0.948], ["O", 0.9791, 0.8244, 0.9122], ["Al", 0.4461, 0.328, 0.6788], ["O", 0.6994, 0.6361, 0.9107], ["O", 0.8297, 0.6582, 0.961], ["O", 0.2235, 0.7267, 0.8618], ["O", 0.489, 0.8224, 0.9053], ["O", 0.9354, 0.7715, 0.8468], ["O", 0.6423, 0.688, 0.7087], ["O", 0.5247, 0.4767, 0.9633], ["Al", 0.4733, 0.7279, 0.9376], ["Hf", 0.9716, 0.3649, 0.81], ["O", 0.934, 0.5933, 0.9001], ["O", 0.7847, 0.9426, 0.9038], ["Hf", 0.0679, 0.553, 0.8763], ["Al", 0.1041, 0.9712, 0.9326], ["O", 0.0703, 0.0224, 0.7151], ["O", 0.5196, 0.0067, 0.755], ["Al", 0.978, 0.6836, 0.9378], ["O", 0.02, 0.2282, 0.8963], ["O", 0.1092, 0.5123, 0.7821], ["Al", 0.5128, 0.6679, 0.6818], ["O", 0.6685, 0.3063, 0.96], ["O", 0.8652, 0.4196, 0.6912], ["O", 0.309, 0.2164, 0.7967], ["Al", 0.9113, 0.8922, 0.8238], ["Hf", 0.7304, 0.4442, 0.769], ["O", 0.8403, 0.1774, 0.9618], ["O", 0.9539, 0.5132, 0.8371], ["O", 0.4277, 0.3617, 0.8954], ["O", 0.8427, 0.8236, 0.7436], ["Hf", 0.4164, 0.7692, 0.8603], ["Al", 0.6841, 0.0422, 0.6849], ["Al", 0.6656, 0.6339, 0.9476], ["Al", 0.4779, 0.8406, 0.7422], ["Al", 0.1673, 0.5256, 0.9455], ["O", 0.3679, 0.137, 0.8536], ["Al", 0.8494, 0.696, 0.886], ["O", 0.3577, 0.7049, 0.6611], ["O", 0.5812, 0.784, 0.7627], ["O", 0.8201, 0.1923, 0.661], ["Al", 0.0187, 0.2162, 0.858], ["O", 0.3244, 0.6693, 0.9605], ["O", 0.3534, 0.5015, 0.8071], ["Al", 0.9654, 0.6625, 0.8219], ["O", 0.9418, 0.7427, 0.6955], ["O", 0.8581, 0.2153, 0.8443], ["O", 0.0197, 0.9831, 0.6622], ["Al", 0.6858, 0.3088, 0.688], ["O", 0.3214, 0.1966, 0.962], ["O", 0.2199, 0.268, 0.8516], ["O", 0.0817, 0.4946, 0.6583], ["Al", 0.3952, 0.8844, 0.6781], ["Al", 0.2119, 0.5789, 0.6868], ["Al", 0.2992, 0.2019, 0.878], ["O", 0.004, 0.0261, 0.9556], ["O", 0.2068, 0.1212, 0.9103], ["Al", 0.6276, 0.138, 0.7811], ["O", 0.6766, 0.5915, 0.8612], ["Hf", 0.1045, 0.6758, 0.7572], ["O", 0.0237, 0.9783, 0.7909], ["O", 0.1879, 0.378, 0.9578], ["O", 0.5349, 0.4091, 0.8144], ["Al", 0.2577, 0.4074, 0.7196], ["O", 0.3619, 0.991, 0.7069], ["O", 0.6703, 0.8037, 0.6608], ["O", 0.1161, 0.4213, 0.8494], ["O", 0.1707, 0.5328, 0.9083], ["O", 0.1277, 0.8448, 0.9558], ["O", 0.0662, 0.2582, 0.8024], ["Hf", 0.8356, 0.8606, 0.695], ["O", 0.092, 0.2614, 0.6598], ["Al", 0.4468, 0.2196, 0.8216], ["O", 0.4568, 0.7758, 0.8185], ["Al", 0.2837, 0.556, 0.7772], ["O", 0.7981, 0.3067, 0.785], ["Al", 0.6635, 0.6962, 0.7468], ["O", 0.6555, 0.1573, 0.707], ["O", 0.4206, 0.5843, 0.8642], ["Al", 0.9806, 0.3297, 0.6778], ["Hf", 0.1484, 0.8956, 0.6984], ["O", 0.449, 0.5701, 0.9221], ["O", 0.6265, 0.7685, 0.9598], ["O", 0.5708, 0.1609, 0.8176], ["O", 0.4859, 0.499, 0.6624], ["Al", 0.5379, 0.5499, 0.8891], ["Al", 0.4148, 0.4037, 0.7842], ["O", 0.1015, 0.403, 0.7085], ["Al", 0.1493, 0.1565, 0.6785], ["O", 0.3099, 0.432, 0.7564], ["Al", 0.1308, 0.1477, 0.8107], ["O", 0.8109, 0.0172, 0.7025], ["O", 0.3569, 0.5739, 0.704], ["Hf", 0.9066, 0.1057, 0.927], ["O", 0.5659, 0.2444, 0.7613], ["O", 0.2353, 0.8664, 0.6602], ["O", 0.7228, 0.1376, 0.9127], ["O", 0.7255, 0.7799, 0.8142], ["O", 0.028, 0.553, 0.9581], ["O", 0.593, 0.5293, 0.7644], ["Al", 0.0189, 0.9323, 0.7526], ["O", 0.953, 0.6326, 0.6471], ["Al", 0.6818, 0.105, 0.835], ["Al", 0.6149, 0.8451, 0.7999], ["Hf", 0.3479, 0.3505, 0.9373], ["O", 0.9939, 0.0546, 0.8411], ["O", 0.3082, 0.1777, 0.6587], ["O", 0.5116, 0.8586, 0.7038]]}, "definitions": "The barrier for holes is the channel's valence edge less the insulator's, and that for electrons is the insulator's conduction edge less the channel's. By our own rule, the glass's valence edge passes over one filled level for every 20 anions, which in oxides usually puts it 0.2 to 0.7 eV under the highest, and with nitrogen can put it further. Its conduction edge passes over up to as many empty levels that are spread over fewer than ten atoms.", "run_times": ["r²SCAN and HSE06 on the channel's crystal (4 atoms): 11 s on 16 vCPUs (Intel Xeon).", "melt, quench and vibrations of the glass with PET-MAD, 6 runs (117 atoms): 940 to 1,363 s each on 4 vCPUs (Intel Xeon).", "r²SCAN relaxation of the glass in the DFT code, 6 runs (117 atoms): 84 to 136 s each on 16 vCPUs (AMD EPYC).", "levels of the glass in the DFT code, once with HSE06 and twice with dielectric-dependent PBE0, 6 runs (117 atoms): 218 to 411 s each on 16 vCPUs (AMD EPYC).", "melt and quench of the insulator on the channel with PET-MAD, 10 runs (294 atoms): 1,161 to 2,501 s each on 16 vCPUs (AMD EPYC).", "r²SCAN relaxation of the stack in the DFT code, 10 runs (384 atoms): 288 to 586 s each on 16 vCPUs (AMD EPYC, Intel Xeon)."]}